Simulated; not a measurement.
{"formula": "Ag3Co(CN)6", "space_group": "P-31m", "property": "surface energy and band edges", "of": {"face": "(0 0 0 1)", "termination": "half a plane of Ag, with 3 N at 1.75 Å beneath it as cut"}, "method": {"name": "r²SCAN on a slab, with HSE06 for the band edges that are marked so", "program": "dft", "known_error": "In our tests on ten faces, ionisation energies were on average 0.4 eV off in HSE06 and 0.8 in r²SCAN, and up to 1.1 and 1.7 too low (MgO), and seven faces' affinities 0.3 and 0.4 eV off on average, and up to 0.9 and 1.2; the surface energy is untested."}, "notes": ["The band edges are the crystal's own, and leave out the face's states in the gap.", "The cut leaves half of one plane on each side, and a face that ends in a whole plane can have very different values.", "The cut breaks 7.8 Ag–N (2.03 Å) bonds per nm², for the two new faces together.", "The slab is bare and stoichiometric. A learned potential (PET-OMat) chose its cut and starting positions, from which r²SCAN relaxed it, with its middle held. A reconstruction may have been missed.", "The remaining notes are on the crystal's structure and ground state.", "The gap in r²SCAN is typically 20 to 30% too narrow, by our tests."], "caution": "Some of these results are doubtful; see the notes after them.", "structure": {"cell": {"a": 6.658, "c": 7.411}, "sites": [["Ag", "3f", 0.5, 0, 0], ["Co", "1b", 0, 0, 0.5], ["C", "6k", 0.2218, 0, 0.3462], ["N", "6k", 0.3455, 0, 0.2366]], "relaxed_in": "r²SCAN", "starting_structure": "a calculated one from the Materials Project", "slab": {"atoms": 96, "thickness_A": 22.2, "surface_cell": {"a": 6.66, "b": 11.53, "gamma": 90.0}}}, "values": {"surface_energy_J_per_m2": 0.37, "ionisation_energy_eV": 6.78, "electron_affinity_eV": 3.29, "ionisation_energy_hse06_eV": 7.51, "electron_affinity_hse06_eV": 2.65, "gap_at_face_eV": 3.35, "filled_surface_states_above_valence_top_eV": 0.15, "tensile_surface_stress_averaged_over_directions_N_per_m": -0.6, "outer_atoms_move_out_from_slab_middle_A": {"Ag": {"least": -1.73, "greatest": -1.58}}}, "ground_state": {"method": "r²SCAN", "program": "dft", "energy_above_hull_meV_per_atom": 370, "magnetic_order": "none"}, "notes_on_the_results": {"notes": ["Relaxing moves Ag atoms by up to 3.0 Å, so the values are of a face that has rearranged, and may no longer end as it was cut.", "The band edges in HSE06 rest on its gap for the crystal, of 4.86 eV. If this gap lies between the filled and the empty d levels of Co, HSE06 may overstate it, since in pyrite it sets such levels over 1 eV farther apart than GW does (Zhang and Jiang, 2021, Front. Chem. 9, 747972).", "Another cut of this face gives 0.37 J/m², as the mean of its two sides.", "The remaining notes are on the crystal's structure and ground state.", "The crystal's relaxation moved far from the starting structure."]}, "run_times": {"this_property": ["The learned potential PET-OMat, first guess at the structure, which DFT may not use (16 atoms): 10 s on 4 vCPUs (Intel Xeon).", "The learned potential PET-OMat, screening and relaxations of candidate slabs, 4 runs (at most 128 atoms): from 3.5 min (1 face) to 13 min (12 faces) on 16 vCPUs, summing to 27 min.", "r²SCAN relaxation in a fixed cell, 6 runs (cell with vacuum): from 22 s (32 atoms, 9 k-points, 7 steps) to 90 s (64 atoms, 6 k-points, 10 steps) on 16 vCPUs, summing to 6.6 min.", "r²SCAN single point, 20 runs: from 10 s (32 atoms, 32 k-points) to 6.9 min (80 atoms, 54 k-points, cell with vacuum) on 16 vCPUs, summing to 36 min.", "r²SCAN single point, 4 runs: from 17 s (16 atoms, 60 k-points) to 22 s (16 atoms, 72 k-points) on 4 vCPUs (Intel Xeon), summing to 75 s.", "r²SCAN single point with band energies, 3 runs (cell with vacuum): from 82 s (48 atoms, 12 k-points, bands at 20 k-points) to 2.2 min (96 atoms, 8 k-points, bands at 17 k-points) on 16 vCPUs (AMD EPYC), summing to 5.4 min.", "r²SCAN single point with band energies, 2 runs (16 atoms, bands at 1 k-point): 8 s (3×3×3 k-mesh) and 10 s (48 k-points) on 4 vCPUs (Intel Xeon).", "HSE06 single point with band energies (16 atoms, 3×3×3 k-mesh, bands at 2 k-points): 14 s on 16 vCPUs (AMD EPYC).", "HSE06 single point, 3 runs (4 k-points, cell with vacuum): from 19 s (32 atoms) to 3.3 min (64 atoms) on 16 vCPUs, summing to 5.5 min.", "Together these used 22 vCPU-hours.", "These runs were for 6 cuts of its faces together."]}}